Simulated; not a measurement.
{"what": "Modifying a surface, as before an etch: added Cl, on bare Al(110)", "coverage": "1 Cl atom in the cell, which is 1.1 per nm², or 1/8 for each (1×1) cell of the unreconstructed face", "series": "The coverage changes, through 1, 2, 4, 6, 8, 12 and 16 in the cell.", "method": "Plane-wave PAW DFT in our DFT code, with a smooth cutoff centred on 570 eV, a shifted 3×4 mesh, a dipole correction, and Gaussian smearing of 0.2 eV, extrapolated to zero. Slabs and gases were relaxed in r²SCAN+rVV10. RPBE and rev-vdW-DF2 are single points on the r²SCAN+rVV10 structures and lattice, and of those only rev-vdW-DF2 has dispersion. The cell keeps the untreated lattice, so a modified layer can be strained. Energies have no zero-point, thermal or spin–orbit terms, and none is a barrier. Each slab's energy had a search for lower electronic states, spin-polarised ones included. Each gas is the lowest of a few shapes, in each functional's own lowest spin, which needn't be the measured ground state.", "starting_surface": "Al₆₄, over 90.0 Å². The slab was cut from the bulk crystal, with 8 atomic layers. The lowest 3 are held at the bulk's places.", "search": "Basin hopping with short anneals, on the learned potentials PET-MAD-XS and PET-MAD-S (1.6), which have no spin, tried 5,908 structures, with the added atoms on the surface, in its bonds and beneath it. The lowest structures with other added elements were also tried here, first on a learned potential. The surface's own atoms could move, but none was added or lost. A structure didn't count if a molecule had come off, if two like added atoms had bonded, if one lay among the held atoms, or if it stood over 6 Å above the starting top. DFT calculated 15 of them and relaxed 3, with PET-MAD-S choosing the optimiser's steps. DFT ranked them without spin, apart from the few that had a search for lower states. The lowest in this cell needn't be the real surface's form, nor one that it can reach.", "known_errors": "This kind's check against measurements passed for structures, and missed for energies and levels. In r²SCAN+rVV10, 25 bond lengths of adatoms on metals, Si and Ge were off by a mean 1.3% (0.03 Å), and the commonest site was right in all 30 layers, though for I on Ni(100) the lowest structure was a rebuilt one, and not the measured overlayer. It overbound H, O, Cl and I on metals by a mean 12% of the bond to the free atom (0.41 eV in 14 cases, against a mark of 8%), and by 28% in the four with a halogen. On those 14, rev-vdW-DF2 erred by 12% and RPBE by 5%. They take the lowest calculated coverage, which can be below the measured one. In r²SCAN+rVV10, eight changes of a work function, ionisation energy or electron affinity were off by a mean 38% (0.51 eV, against a mark of 25%), and 11 of 12 measured signs were right. The largest error was 87% (2.6 eV), for O on diamond, where the search found a rebuilt layer that the real surface needn't have. Against nine measured enthalpies of reactions among main-group gases, the bare electronic energies were off by a mean 2% (0.16 eV) in r²SCAN+rVV10, 8% in RPBE, 5% in rev-vdW-DF2 and 2% in HSE06. Against four of tungsten's fluorides, which also lack spin–orbit coupling, r²SCAN+rVV10 overbound by a mean 7% (0.9 eV). Removal energies haven't been checked against measurements, and aren't etch rates. They can jump by several eV between coverages, with how well the hole heals. Of about 1,600 whose remaining atoms another calculation also reached, a fifth were over 10% lower with the rest in its lowest known form. RPBE's removal energies can be far below the others'. In one test each on Si, TiN and HfO₂, relaxing the slabs in RPBE at its own volume raised them by 1, 5 and 19% (up to 0.65 eV), which closed under a fifth of that difference. A second search, twice as hard and from another seed, ended over 0.05 eV a cell above or below the first in 3 of 78 plain overlayers, and in 33 of 76 rebuilt layers. Those 33 differed by a median 3% of the mean reaction energy (0.04 eV), and four by over 10%. On the same structures and one k-point, VASP differed from our DFT code by a mean 0.7% in both 173 reaction energies (0.01 eV) and 100 removal energies (0.03 eV).", "lowest_structure_in_r²SCAN+rVV10": "The added atoms lie on the surface, and break none of its back bonds.", "reaction_energies_eV (negative is downhill)": [{"reaction": "1/2 Cl₂(g) → Cl(surface)", "mean_from_the_starting_surface": {"r²SCAN+rVV10": -2.57, "RPBE": -2.17, "rev-vdW-DF2": -2.37}, "methods_on_its_sign": "they agree"}, {"reaction": "Cl(g) → Cl(surface)", "mean_from_the_starting_surface": {"r²SCAN+rVV10": -3.88, "RPBE": -3.47, "rev-vdW-DF2": -3.79}, "methods_on_its_sign": "they agree"}, {"reaction": "HCl(g) → Cl(surface) + 1/2 H₂(g)", "mean_from_the_starting_surface": {"r²SCAN+rVV10": -1.61, "RPBE": -1.27, "rev-vdW-DF2": -1.51}, "methods_on_its_sign": "they agree"}], "taking_off_an_atom": {"about": "The energy to take one atom of the surface into the gas, alone or with ligands from within 5 Å. PET-MAD-S ranked up to 12 unlike atoms that have enough within that reach, mostly with only their own and the nearest others, and DFT relaxed what the easiest of those left behind. That had no further search, so each value is an upper bound on its reaction's energy in this cell. A lone atom was taken from a modified site. Bonds and moves are net changes, since a like atom can drop into the hole. Only these products were tried.", "from_this_surface": [{"leaves_as": "AlCl(g)", "its_unpaired_electrons_in_r²SCAN+rVV10": 0, "energy_eV": {"r²SCAN+rVV10": 2.56, "RPBE": 1.73, "rev-vdW-DF2": 2.03}, "methods_on_the_sign": "they agree", "bonds_cut": {"Al–Al": 7, "Al–Cl": 1}, "its_ligands": "It had none of its 1 ligand, and took 1 from other atoms.", "atoms_tried": 4, "largest_move_of_the_rest_Å": 0.18}], "from_the_starting_surface": [{"leaves_as": "Al(g)", "its_unpaired_electrons_in_r²SCAN+rVV10": 1, "energy_eV": {"r²SCAN+rVV10": 3.92, "RPBE": 3.27, "rev-vdW-DF2": 3.48}, "methods_on_the_sign": "they agree", "bonds_cut": {"Al–Al": 7}, "atoms_tried": 3, "largest_move_of_the_rest_Å": 0.09}]}, "the_modified_layer": {"about": "All in r²SCAN+rVV10, as means over each group. For the surface's own atoms, two numbers are the values before and after the modification. Bonds are judged by distance. A back bond joins two of the starting surface's atoms, other than H and terminal groups, and counts as broken once it's 25% longer or another atom has gone into it. ICOHP (more negative for a stronger covalent bond, and not a bond energy) and the bond order ICOBI come from our DFT code's own, still provisional projection, and compare only between bonds of the same elements. Bader's charges are left out where their basins are in doubt. Löwdin's depend on the projection, and show only trends.", "added_atoms": [{"atoms": "1 Cl, bonded to 1 Al", "height_over_those_Å": 2.15, "Bader_charge_e": -0.85, "Löwdin_charge_e": -0.3, "Cl–Al": {"length_Å": 2.147, "ICOHP_eV": -6.59, "ICOBI": 0.81}}], "lowest_and_highest_added_atom_over_the_starting_top_Å": [2.3, 2.3], "mean_distance_to_the_nearest_like_added_atom_Å": {"Cl": 7.98}, "the_surface's_atoms": [{"atoms": "1 Al, bonded to 1 Cl of the added atoms", "rise_Å": 0.15, "Bader_charge_e": [-0.07, 0.8], "change_of_Löwdin_charge_e": 0.27, "back_bonds_an_atom": {"before": 7.0, "kept": 7.0}, "kept_back_bonds": {"to": "Al", "length_Å": [2.79, 2.85], "ICOHP_eV": [-2.21, -1.92], "ICOBI": [0.37, 0.291]}}], "broken_back_bonds_in_the_cell": 0}, "levels_eV": {"work_function_before_and_after": {"r²SCAN+rVV10": [4.18, 4.69], "RPBE": [4.03, 4.54], "rev-vdW-DF2": [4.26, 4.76]}, "its_change": {"r²SCAN+rVV10": 0.51, "RPBE": 0.51, "rev-vdW-DF2": 0.5}}, "other_structures": {"others_that_r²SCAN+rVV10_relaxed_to_within_0.01_to_0.2_eV_a_cell": 1, "some_with_other_sites_or_bonds (which needn't be the next lowest)": [{"r²SCAN+rVV10_energy_above_this_one_eV_a_cell": 0.11, "added_atoms": "1 Cl bonded to 2 Al. Broken bonds of the surface's own: 0."}, {"r²SCAN+rVV10_energy_above_this_one_eV_a_cell": 0.45, "added_atoms": "1 Cl bonded to 1 Al. Broken bonds of the surface's own: 6. New ones: 4."}]}, "structure": {"about": "Relaxed in r²SCAN+rVV10, in Cartesian Å, and without its 40 deepest atoms.", "cell": [[11.281, 0.0, 0.0], [0.0, 7.977, 0.0], [0.0, 0.0, 29.0]], "added": ["Cl 5.64 0.00 14.11"], "others": ["Al 5.64 0.00 11.97", "Al 5.64 3.99 11.82", "Al 2.81 3.99 11.81", "Al 8.47 3.99 11.81", "Al 0.00 3.99 11.80", "Al 0.00 0.00 11.78", "Al 2.75 0.00 11.77", "Al 8.53 0.00 11.77", "Al 4.23 6.01 10.54", "Al 7.05 6.01 10.54", "Al 4.23 1.97 10.54", "Al 7.05 1.97 10.54", "Al 9.88 5.97 10.46", "Al 1.40 5.97 10.46", "Al 1.40 2.00 10.46", "Al 9.88 2.00 10.46", "Al 5.64 3.99 9.06", "Al 5.64 0.00 9.05", "Al 2.83 3.99 9.04", "Al 8.45 3.99 9.04", "Al 8.47 0.00 9.01", "Al 2.81 0.00 9.01", "Al 0.00 3.99 9.01", "Al 0.00 0.00 9.01"]}, "run_times": ["r²SCAN+rVV10 relaxation of the starting surface in our DFT code, with other functionals' single points (64 atoms): 290 s on 16 vCPUs (AMD EPYC).", "r²SCAN+rVV10 relaxations of a gas in our DFT code, with other functionals' single points, 6 runs (1 to 2 atoms): 29 to 1,029 s each on 8 vCPUs (AMD EPYC).", "relaxations with the treatment undone, on the learned potential PET-MAD-S (1.6): 43 s on 32 vCPUs (AMD EPYC 9755).", "r²SCAN+rVV10 relaxations of the surfaces that products leave behind, in our DFT code, with other functionals' single points, 2 runs (63 atoms): 363 to 539 s each on 32 vCPUs (AMD EPYC).", "basin hopping on the learned potentials PET-MAD-XS and PET-MAD-S (1.6), 2 runs (65 atoms): 673 to 716 s each on 16 vCPUs (AMD EPYC).", "r²SCAN+rVV10 relaxations of a coverage's candidates in our DFT code, with other functionals' single points (65 atoms): 2,477 s on 32 vCPUs (Intel Xeon).", "relaxations with a learned potential, and not DFT (65 atoms): 1 s on one shared H100."]}